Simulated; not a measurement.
{"formula": "BaSrMgSi2O7", "space_group": "P2_1", "property": "electronic permittivity and Born charges", "method": {"name": "HSE06 perturbation theory, with the ions held, on the structure from r²SCAN", "program": "dft", "known_error": "In our tests of HSE06 on 19 crystals without moments, the electronic permittivity was typically 2% from the measured one, and at worst 35% too low."}, "notes": ["The indices and the reflectance, at normal incidence, hold well below the gap and above the vibrations, and the polarisability is by Clausius and Mossotti's relation. A single permittivity is a mean over directions, and the single index and the reflectance follow from the mean electronic permittivity. The principal indices are listed lowest first, and the birefringence is their spread.", "Tensors have x along a and y in the plane of a and b, and a Born tensor is that of the atom at its site's listed position, with a row for each direction of the field. An element's sites are numbered in the structure's order.", "The structure's stability wasn't tested in HSE06.", "The remaining notes are on the crystal's structure and ground state.", "The gap in r²SCAN is typically 20 to 30% too narrow, by our tests."], "structure": {"cell": {"a": 5.275, "b": 8.122, "c": 8.126, "beta": 90.91}, "sites": [["Ba", "2a", 0.0131, 0, 0.0881], ["Sr", "2a", 0.0042, 0.6662, 0.4162], ["Mg", "2a", 0.4979, 0.8335, 0.747], ["Si", "2a", 0.4446, 0.4708, 0.6016], ["Si", "2a", 0.4562, 0.1952, 0.8767], ["O", "2a", 0.2397, 0.6911, 0.1273], ["O", "2a", 0.2513, 0.9727, 0.4045], ["O", "2a", 0.2953, 0.4111, 0.4347], ["O", "2a", 0.3109, 0.0274, 0.8189], ["O", "2a", 0.3122, 0.642, 0.6613], ["O", "2a", 0.3357, 0.2551, 0.0503], ["O", "2a", 0.3492, 0.3333, 0.7404]], "relaxed_in": "r²SCAN", "starting_structure": "a calculated one from the Materials Project"}, "values": {"electronic_permittivity": 2.7, "refractive_index": 1.64, "principal_refractive_indices": [1.634, 1.636, 1.655], "birefringence": 0.021, "reflectance_below_the_gap": 0.059, "electronic_polarisability_Å3_per_formula_unit": 15.0, "electronic_permittivity_tensor": [[2.74, 0, 0], [0, 2.67, 0], [0, 0, 2.68]], "born_charges_e": [{"site": "Ba", "mean": 2.6, "tensor": [[2.71, 0.04, -0.04], [0.14, 2.54, -0.41], [-0.14, -0.37, 2.55]]}, {"site": "Sr", "mean": 2.44, "tensor": [[2.57, -0.02, 0.02], [-0.12, 2.35, -0.29], [0.12, -0.31, 2.4]]}, {"site": "Mg", "mean": 1.99, "tensor": [[1.58, 0, 0.03], [0.01, 2.19, 0.01], [0, -0.02, 2.19]]}, {"site": "Si1", "mean": 2.89, "tensor": [[3.05, -0.04, -0.02], [0.03, 2.79, -0.11], [0, -0.12, 2.83]]}, {"site": "Si2", "mean": 2.9, "tensor": [[3.14, 0.01, -0.09], [0, 2.79, -0.12], [0.04, -0.1, 2.77]]}, {"site": "O1", "mean": -1.86, "tensor": [[-2.39, 0, -0.04], [-0.03, -1.64, -0.15], [-0.09, -0.13, -1.57]]}, {"site": "O2", "mean": -1.82, "tensor": [[-2.33, 0.04, -0.02], [0.09, -1.51, -0.11], [0.01, -0.13, -1.63]]}, {"site": "O3", "mean": -1.77, "tensor": [[-1.66, 0.02, -0.1], [0.02, -1.66, -0.1], [-0.2, -0.18, -2.01]]}, {"site": "O4", "mean": -1.8, "tensor": [[-1.69, -0.12, 0.05], [-0.21, -2.0, -0.16], [0.06, -0.09, -1.72]]}, {"site": "O5", "mean": -1.8, "tensor": [[-1.67, 0.11, 0.02], [0.17, -2.03, -0.17], [0, -0.08, -1.69]]}, {"site": "O6", "mean": -1.82, "tensor": [[-1.7, -0.03, 0.14], [-0.06, -1.73, -0.07], [0.18, -0.16, -2.05]]}, {"site": "O7", "mean": -1.94, "tensor": [[-1.63, 0.04, 0.04], [0.05, -2.09, 0.78], [0.03, 0.78, -2.09]]}]}, "ground_state": {"method": "r²SCAN", "program": "dft", "energy_above_hull_meV_per_atom": 1, "magnetic_order": "none"}, "run_times": {"this_property": ["HSE06 single point (24 atoms, 8 k-points): 13 s on 16 vCPUs (AMD EPYC).", "HSE06 DFPT permittivity and Born charges with their ground state (24 atoms, 8 k-points, further k-points of its own for the field's response): 74 s on 16 vCPUs (AMD EPYC).", "Together these used 23 vCPU-minutes."]}}